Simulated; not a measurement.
{"formula": "Sc4PI5", "space_group": "C2/m", "property": "optical response and colour of a metal", "method": {"name": "r²SCAN+rVV10", "program": "dft", "known_error": "In our tests on 21 metals, its reflectance near 633 nm missed the measured one by 4 percentage points in the median, but by 19 to 28 in copper, TiN and AuAl₂, and in an earlier test by 38 in VN."}, "notes": ["The spectrum is that of independent particles, without local fields or spin–orbit coupling. The free electrons' damping isn't calculated, but taken as 0.1 eV. The transitions between bands are smeared by 0.1 eV, and their lifetimes, which would smooth peaks and dips, are left out.", "A reflectance is a flat surface's at normal incidence, and the colour is that of its mirror reflection in daylight. They and ε are means over polarisations. The film is free-standing and has that mean ε, and the sunlight is AM1.5G. The sphere is far smaller than the wavelength, and a value for a range is a mean over photon energy. The dip is the lowest clear local minimum from 390 to 750 nm, and its place is only rough.", "The lowest plasmon is taken as the first energy at which ε₁ rises through zero with an ε₂ under 2, or under 5 if that zero is sharp. The strongest peak of energy loss can lie far higher. Over 8 eV ε₁ often grazes zero, so the plasmon can be many eV wide, and another zero could have counted. Its energy hasn't been tested against measurement."], "caution": "Some of these results are doubtful; see the notes after them.", "structure": {"cell": {"a": 18.134, "b": 3.955, "c": 8.197, "beta": 102.93}, "sites": [["Sc", "4i", 0.1391, 0, 0.0706], ["Sc", "4i", 0.5005, 0, 0.1997], ["P", "2a", 0, 0, 0], ["I", "2c", 0, 0, 0.5], ["I", "4i", 0.331, 0, 0.1711], ["I", "4i", 0.3343, 0, 0.6631]], "relaxed_in": "r²SCAN+rVV10", "starting_structure": "a calculated one from the Alexandria database"}, "values": {"unscreened_plasma_energy_of_free_electrons_eV": 1.87, "least_unscreened_plasma_energy_over_polarisations_eV": 0.48, "polarisation_of_plasmon_and_onset": "in the direction in which the crystal conducts best", "lowest_plasmon_eV": 9.43, "interband_onset_eV": null, "reflectance_percent": {"450 nm": 11, "550 nm": 23, "633 nm": 33, "650 nm": 34}, "permittivity_at_633_nm": {"ε1": 1.0, "ε2": 6.3}, "dip_in_reflectance": {"wavelength_nm": 450, "reflectance_percent": 11}, "interband_ε2": {"0.5 eV": 4.5, "0.75 eV": 2.3, "1 eV": 5.1, "1.25 eV": 5.2, "1.5 eV": 8.9, "2 eV": 5.6, "3 eV": 1.1, "5 eV": 6.1}, "colour_CIELAB": {"L*": 56, "a*": 7, "b*": 23, "C*": 24}, "sunlight_absorbed_by_an_opaque_piece_percent": 69, "daylight_through_a_10_nm_film_percent": 66, "width_of_hyperbolic_range_eV": 0.71, "absorption_of_a_small_sphere_in_water_um2_per_um3": {"400 to 700 nm": 14, "700 to 1350 nm": 9.6}, "mean_interband_ε2_from_800_to_2500_nm": 4.8}, "ground_state": {"method": "r²SCAN+rVV10", "program": "dft", "energy_above_hull_meV_per_atom": 7, "magnetic_order": "none"}, "notes_on_the_results": {"notes": ["The free electrons' plasma energy is 1.87 eV (3.1 along b, 0.7 at 14° from c and 0.5 at 27° from a). The plasmon is given for light polarised in the direction in which the crystal conducts best. That polarisation's ε₁ first rises through zero at 1.28 eV, but with an ε₂ of 3.6 that is too damped to count as a plasmon. With such a loss a zero counts only if its width is under a fifth of its energy, and this one's width is 0.62 eV. The lowest zero that is sharp, or has little loss, is the plasmon at 9.43 eV.", "Up to 8 eV, the mean ε₂ of the transitions between bands has local peaks of 9.7 at 1.7 eV and 7.5 at 5.8 eV. For light polarised in the direction in which the crystal conducts best, the ε₂ of the transitions between bands is already over 1 at 0.3 eV, the lowest energy that is looked at, so no onset is given. But it falls under 1 higher up. Counting only energies below 5 eV, it stays there longest from 2.72 eV, and that stretch ends at 2.99 eV. A clear window, in which it stays under 1 just above the plasmon, is looked for only where the plasmon lies under 5 eV.", "At 633 nm, by axis, ε is −3.2 + 9.8i perpendicular to the bc plane, 0.56 + 4.3i along b and 5.7 + 4.8i along c. Depending on the polarisation, the reflectance runs from 24 to 50%, a contrast of 25 points by the unrounded values.", "Between 0.5 and 5 eV, a small sphere of it in water absorbs with its most prominent peak at 2.13 eV, where its cross-section for each volume is 22 μm² per μm³ and ε is −1.5 + 5.8i for the polarisation that absorbs most. By 5 eV that cross-section has risen further, to 27. The sphere's plasmon needs ε₁ near −3.5 and a small ε₂.", "From 0.3 eV, the lowest energy that is looked at, to 1.01 eV the crystal is hyperbolic: ε₁ is negative for one polarisation and positive for another, and in both larger in size than ε₂. The loss matters least at 0.72 eV, where ε is −17 + 4.9i along b and 9.2 + 0.62i along c. Its upper end is set by the negative ε₁, and just beyond it ε is −3.4 + 3.5i along b.", "Its free electrons move almost only along one direction. Such a metal often opens a gap by a Peierls distortion, which needs a larger cell or less symmetry than the relaxation allows."]}, "run_times": {"this_property": ["r²SCAN+rVV10 single point with independent-particle optics (10 atoms, 240 k-points, 120-point k-mesh for the optics, 166 bands, k·p interpolation between the k-points): 73 s on 16 vCPUs (Intel Xeon)."]}}